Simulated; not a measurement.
{"formula": "CuGe2P3", "space_group": "Imm2", "property": "Bader charges", "method": {"name": "r²SCAN, with Bader's analysis of the density", "program": "our DFT code", "known_error": "In our tests on over 100 crystals, our DFT code's and VASP's mean charges of an element differed by 0.01 e in the median, and by about 0.3 e at most, in perchlorates, where our DFT code's match a calculation with all the electrons."}, "notes": ["A Bader charge is not an oxidation state: in a salt it's usually smaller, and in an alloy it also counts how the atoms share the space.", "Our own script averages the atoms' charges, and gives any maximum of the density on a bond between two like atoms of a non-metal or metalloid to those atoms.", "Electrons between the atoms, as in an electride, count as an atom's unless the density has a maximum there."], "caution": "The crystal's structure or ground state is in some doubt; see the notes after the results.", "structure": {"cell": {"a": 3.784, "b": 11.306, "c": 5.366}, "sites": [["Cu", "2a", 0, 0, 0], ["Ge", "4d", 0, 0.3371, 0.0149], ["P", "2b", 0, 0.5, 0.2722], ["P", "4d", 0, 0.1613, 0.2476]], "relaxed_in": "r²SCAN", "starting_structure": "a calculated one from the Alexandria database"}, "values": {"mean_charges_e": {"Cu": 0.27, "Ge": 0.73, "P": -0.57}, "mean_basin_volumes_Å3": {"Cu": 14.2, "Ge": 16.7, "P": 22.4}}, "ground_state": {"method": "r²SCAN", "program": "our DFT code", "energy_above_hull_meV_per_atom": 5, "magnetic_order": "none"}, "notes_on_the_results": {"notes": ["The remaining notes are on the crystal's structure and ground state.", "The crystal lies 5 meV per atom above another structure of this formula, one from Alexandria in space group Cc.", "The ground state's bands, in r²SCAN, touch or overlap only slightly, and that functional can close a real gap."]}, "run_times": {"this_property": ["Our DFT code, r²SCAN single point with Bader charges (6 atoms, 960 k-points): 22 s on 4 vCPUs (AMD EPYC)."]}}